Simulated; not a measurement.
{"formula": "Y8PdAg2", "space_group": "C2/m", "property": "Bader charges", "method": {"name": "r²SCAN, with Bader's analysis of the density", "program": "our DFT code", "known_error": "In our tests on over 100 crystals, our DFT code's and VASP's mean charges of an element differed by 0.01 e in the median, and by about 0.3 e at most, in perchlorates, where our DFT code's match a calculation with all the electrons."}, "notes": ["Sites are numbered by element in the order of the structure's list, and are given only where an element's atoms differ by 0.05 e or more.", "A Bader charge is not an oxidation state: in a salt it's usually smaller, and in an alloy it also counts how the atoms share the space.", "Our own script averages the atoms' charges, and gives any maximum of the density on a bond between two like atoms of a non-metal or metalloid to those atoms.", "Electrons between the atoms, as in an electride, count as an atom's unless the density has a maximum there."], "caution": "The crystal's structure or ground state is in some doubt; see the notes after the results.", "values": {"mean_charges_e": {"Y": 1.08, "Pd": -3.13, "Ag": -2.76}, "charges_of_unlike_sites_e": {"Y1": 0.81, "Y2": 1.31, "Y3": 1.1, "Y4": 1.12}, "mean_basin_volumes_Å3": {"Y": 22.4, "Pd": 43.0, "Ag": 41.0}}, "structure": {"cell": {"a": 17.704, "b": 5.237, "c": 6.856, "beta": 107}, "sites": [["Y", "4i", 0.0898, 0, 0.44], ["Y", "4i", 0.1632, 0, 0.9736], ["Y", "4i", 0.2992, 0, 0.6815], ["Y", "4i", 0.4704, 0, 0.2136], ["Pd", "2a", 0, 0, 0], ["Ag", "4i", 0.3159, 0, 0.2769]], "relaxed_in": "r²SCAN", "starting_structure": "a calculated one from the Alexandria database"}, "ground_state": {"method": "r²SCAN", "program": "our DFT code", "energy_above_hull_meV_per_atom": 51, "magnetic_order": "ferromagnetic"}, "notes_on_the_results": {"notes": ["The remaining notes are on the crystal's structure and ground state.", "DFT often gives a metal weak moments that the real one lacks, so this one's may not be real."]}, "run_times": {"this_property": ["Our DFT code, r²SCAN single point with Bader charges (11 atoms, 320 k-points, spin-polarised): 67 s on 16 vCPUs (AMD EPYC)."]}}